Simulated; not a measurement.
{"formula": "CaLaIr", "space_group": "Pnma", "property": "Mössbauer parameters", "of": {"nucleus": "193Ir"}, "method": {"name": "r²SCAN", "program": "dft", "known_error": "These runs use's own PAW data, which differ from the ground state's."}, "notes": ["Spin–orbit coupling is left out, which can move the gradients at and beside Ir. In our tests it moved some heavy elements' by next to nothing, and Bi's in Bi₂Se₃ by over half."], "structure": {"cell": {"a": 8.145, "b": 4.486, "c": 8.797}, "sites": [["Ca", "4c", 0.0179, 0.25, 0.1647], ["La", "4c", 0.1606, 0.25, 0.573], ["Ir", "4c", 0.2754, 0.25, 0.8928]], "relaxed_in": "r²SCAN", "starting_structure": "a guess, made by putting other elements into another crystal's structure, and relaxing or resizing it with learned potentials"}, "values": {"sites": {"Ir": {"isomer_shift_mm_per_s": 2.52, "quadrupole_splitting_mm_per_s": -5.74, "Vzz_1e21_V_per_m2": -37.2, "asymmetry": 0.01, "Vzz_axis": "at 86° to its shortest bond (to La)"}}}, "ground_state": {"method": "r²SCAN", "program": "dft", "energy_above_hull_meV_per_atom": 16, "magnetic_order": "none"}, "notes_on_the_results": {"notes": ["The parameters are for atoms at rest. Velocities are for the γ ray of 73 keV. The splitting has the sign of eQVzz, for the ground level's tabulated quadrupole moment Q of +751 mb (Stone, IAEA, INDC(NDS)-0833, 2021).", "By Löwdin's projections in the DFT code, Ir's d orbitals hold 8.18 electrons, and dxy + dx²−y² − (dxz + dyz)/2 − dz² is −0.07, with z along the axis of Vzz. These counts move charge from anions to cations, so they compare only between sites with like neighbours, and to about 0.03 electron. A positive imbalance makes Vzz more positive, but uneven p orbitals, which aren't counted, often outweigh it.", "The isomer shift is against Ir metal, from the density at the nucleus by a straight line that is fitted to the measured shifts of 7 sites. So few sites make the known error itself unsure, and five of them are complex ions, which we calculated in salts of our own choice."]}, "run_times": {"this_property": ["r²SCAN single point with electric field gradients (12 atoms, 600 k-points): 1.7 min on 4 vCPUs (Intel Xeon).", "r²SCAN single point with electric field gradients on a coarser k-mesh as a check (12 atoms, 270 k-points): 62 s on 4 vCPUs (Intel Xeon).", "r²SCAN single point (12 atoms, 270 k-points): 16 s on 16 vCPUs (AMD EPYC).", "Together these used 15 vCPU-minutes."]}}